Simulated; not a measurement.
{"formula": "YbAgF4", "space_group": "I4/mcm", "property": "magnetic ordering temperature, exchange couplings and magnons", "method": {"name": "r²SCAN fit to collinear orders' energies, with a classical Monte Carlo", "program": "The DFT code and UppASD 6.0.2", "known_error": "Our tests had too few crystals with such spins to give its error."}, "notes": ["These values belong to the calculated collinear order, which may well not be the real one, and another order would have others.", "The couplings are from the energies of collinear orders, with the relaxed crystal held. 12 runs were made, in cells of up to 24 atoms. The k-meshes have 60 to 147 points.", "The Curie–Weiss temperature is much rougher than an ordering temperature, and can have the wrong sign where couplings compete.", "With the same couplings, quantum spins S would have mean-field and Curie–Weiss temperatures (S + 1)/S times as large as these classical ones.", "The remaining notes are on the crystal's structure and ground state.", "r²SCAN binds trivalent Yb too weakly, by about 0.6 eV for each Yb atom beyond its usual error, and divalent YbCl₂ by 0.4, in our tests against measurement. It also puts Yb's filled 4f levels too high, which narrows the gap of a compound of divalent Yb or closes it.", "Beside the open 4f shell of trivalent Ce, Eu or Yb, the gap in r²SCAN usually opens at the 4f levels, and was 4 to 8 times too narrow in our tests on five oxides.", "r²SCAN can choose the wrong magnetic order, or give one to a crystal that really has none."], "caution": "Some of these results are doubtful; see the notes after them.", "structure": {"cell": {"a": 5.292, "c": 11.94}, "sites": [["Ag", "4d", 0, 0.5, 0], ["Yb", "4a", 0, 0, 0.25], ["F", "16l", 0.2094, 0.7094, 0.1479]], "relaxed_in": "r²SCAN", "starting_structure": "a guess, made by putting other elements into another crystal's structure, and relaxing or resizing it with learned potentials"}, "values": {"neel_temperature_K": null}, "ground_state": {"method": "r²SCAN", "program": "dft", "energy_above_hull_meV_per_atom": 0, "magnetic_order": "antiferromagnetic", "kind_of_order_is_decided_in_this_method": false}, "notes_on_the_results": {"notes": ["Because of the f moments of Yb, none of the figures below is given as a value.", "They are fitted to E = −Σ J e·e over pairs of unit vectors, so a positive J favours parallel spins. There are 5 couplings, out to 7.5 Å, which take in those of longer bonds. The fit misses the energies by 0.01 meV per spin, where those energies span 1.1 meV per spin. The spins are Yb 1.0 μB, by the orders' net moments. Spin–orbit coupling is left out, and the functional describes the f moments of Yb badly, so what follows may be far from the truth.", "The chief couplings in meV, each with the first atom's number of such neighbours and how their spins lie: Yb–Yb +0.09 (4 at 3.74 Å, opposed), +0.03 (4 at 5.29 Å, parallel), −0.29 (2 at 5.97 Å, opposed), +0.06 (8 at 7.05 Å, parallel), −0.01 (4 at 7.48 Å, parallel).", "All of one atom's couplings add up to: Yb +0.79 meV. In such a sum each counts as positive where it favours this order. In the model, parallel spins lie 0.21 meV per spin above this order, with the structure held.", "In the model this order is stable against every small turn, so no spiral, canting or other order lies lower.", "In a classical Monte Carlo (UppASD) it orders at 1.9 K, against 3.1 K in mean field. Couplings that oppose this order cancel 33% of those that favour it. The Monte Carlo's figure is sensitive to errors in that share. The Curie–Weiss temperature is +1.4 K for these classical spins.", "Magnons, by UppASD's linear spin-wave theory without anisotropy: their band is 1.9 meV wide, and long waves travel at 0.86 km/s in the fastest direction and 0.19 in the slowest.", "The remaining notes are on the crystal's structure and ground state.", "The magnetic order is undecided, since the lowest states are too close to rank with confidence.", "The gap depends on the order: in r²SCAN and on the same k-points, another state, with a net moment of 1.0 μB per formula unit, has a gap that is 0.07 eV narrower."]}, "run_times": {"this_property": ["r²SCAN single point, 6 runs (spin-polarised): from 23 s (12 atoms, 147 k-points) to 89 s (24 atoms, 64 k-points) on 4 vCPUs (Intel Xeon), summing to 5.1 min.", "r²SCAN single point, 6 runs (24 atoms, spin-polarised): from 7 s (60 k-points) to 43 s (64 k-points) on 16 vCPUs, summing to 2.1 min.", "UppASD, classical Heisenberg Monte Carlo temperature scan with the model's ground state and spin waves (2 spins and 22 couplings per cell, supercells of some thousands of spins): 17 s on 16 vCPUs (Intel Xeon).", "Together these used 58 vCPU-minutes."]}}